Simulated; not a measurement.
{"formula": "YScN2", "space_group": "R-3m", "property": "lattice thermal conductivity", "of": {"temperature_K": 600}, "method": {"name": "the phonons' Boltzmann equation with three-phonon, four-phonon and isotope scattering, and wave-like tunnelling between branches, on forces from r²SCAN", "program": "The DFT code, phono3py 4.13 and FourPhonon 1.3, with our own scripts for the force constants", "known_error": "In our test of r²SCAN near 300 K on 7 crystals with such strongly damped phonons, it was typically a factor of 1.4 from the measured value, and mostly too low."}, "notes": ["Y and Sc are ordered here on sites with like surroundings, over which a real sample may mix them at random. The conductivity is the ordered model's. Scattering by disorder is left out, so the disordered alloy's may be several times lower, above all where it mixes unlike masses.", "The conductivity is a mean over directions, for the perfect lattice as it is at 0 K, whether or not that survives to this temperature.", "The force constants were fitted to the forces in 108 randomly displaced supercells, with Born charges found by perturbation theory with r²SCAN.", "The strongest bonds set the cubic forces' share, which says little of a loosely held atom.", "The carriers' medians are weighted by the heat that each mode carries, and that of the free path needn't be the product of the other two. These medians follow whichever modes still carry the heat, so more scattering can raise them.", "Branches are counted from the lowest at each wavevector.", "The phonons' mesh has 3,249 wavevectors, and a listed mode's share of the heat is that of all its equivalent wavevectors together. The modes nearest Γ also stand for the longer waves that the mesh misses, so their shares, and those of the lowest frequencies, depend on the mesh.", "Tunnelling between branches is in the conductivity, and is left out of the shares of the heat and of the medians.", "The grains' walls are taken to scatter every phonon. The values by axis within one grain have the bulk crystal's tunnelling.", "Wavevectors q are in the reciprocal axes of the conventional cell."], "caution": "Some of these results are doubtful; see the notes after them.", "structure": {"cell": {"a": 3.326, "c": 16.288}, "sites": [["Y", "3a", 0, 0, 0], ["Sc", "3b", 0, 0, 0.5], ["N", "6c", 0, 0, 0.2452]], "relaxed_in": "r²SCAN", "starting_structure": "a calculated one from the Materials Project"}, "values": {"conductivity_W_per_m_K": 7.0, "conductivity_by_axis_W_per_m_K": {"a": 7.0, "b": 7.0, "c": 6.9}, "isotopically_pure_conductivity_W_per_m_K": 7.0, "conductivity_in_100_nm_grains_W_per_m_K": 5.5, "conductivity_by_axis_within_one_100_nm_grain_W_per_m_K": {"a": 5.8, "b": 5.8, "c": 5.0}, "frequency_below_which_heat_is_carried_in_100_nm_grains_cm-1": {"50%": 150, "90%": 389}, "percent_of_heat_by_the_lowest_three_branches_in_100_nm_grains": 63, "lattice_thermal_diffusivity_mm2_per_s": 2.3, "isochoric_heat_capacity_MJ_per_m3_K": 3.0, "heat_carriers": {"median_free_path_nm": 11, "median_speed_km_per_s": 4.0, "median_lifetime_ps": 2.5, "percent_of_heat_capacity_that_carries_half_the_heat": 1.7}, "frequency_below_which_heat_is_carried_cm-1": {"50%": 124, "90%": 367}, "percent_of_heat_by_frequency_cm-1": {"0 to 50": 10, "50 to 100": 28, "100 to 150": 21, "150 to 200": 12, "200 to 250": 8, "250 to 300": 4, "300 to 350": 4, "350 to 400": 5, "400 to 450": 3, "over 450": 4}, "percent_of_heat_by_branch": {"1": 13, "2": 32, "3": 25, "4": 7, "5": 6, "6": 3, "7 to 12": 14}, "modes_that_carry_the_most_heat": [{"branch": 3, "at": "q = (1/19, 0, 0)", "equivalent_wavevectors": 6, "frequency_cm-1": 50, "speed_km_per_s": 8.2, "lifetime_ps": 16, "percent_of_heat": 3.9}, {"branch": 3, "at": "q = (0, 0, 1/3)", "equivalent_wavevectors": 2, "frequency_cm-1": 60, "speed_km_per_s": 8.7, "lifetime_ps": 31, "percent_of_heat": 3.8}, {"branch": 3, "at": "q = (0, 1/19, 1/3)", "equivalent_wavevectors": 6, "frequency_cm-1": 77, "speed_km_per_s": 8.2, "lifetime_ps": 9.6, "percent_of_heat": 2.3}, {"branch": 2, "at": "q = (1/19, 0, 1/3)", "equivalent_wavevectors": 6, "frequency_cm-1": 48, "speed_km_per_s": 5.0, "lifetime_ps": 25, "percent_of_heat": 2.2}, {"branch": 2, "at": "q = (0, 1/19, 1/3)", "equivalent_wavevectors": 6, "frequency_cm-1": 49, "speed_km_per_s": 5.1, "lifetime_ps": 22, "percent_of_heat": 2.1}, {"branch": 2, "at": "q = (1/19, 0, 0)", "equivalent_wavevectors": 6, "frequency_cm-1": 31, "speed_km_per_s": 4.9, "lifetime_ps": 23, "percent_of_heat": 2.0}, {"branch": 3, "at": "q = (1/19, 1/19, 1/3)", "equivalent_wavevectors": 12, "frequency_cm-1": 101, "speed_km_per_s": 7.6, "lifetime_ps": 4.6, "percent_of_heat": 1.5}, {"branch": 3, "at": "q = (1/19, 0, 1/3)", "equivalent_wavevectors": 6, "frequency_cm-1": 74, "speed_km_per_s": 7.9, "lifetime_ps": 6.0, "percent_of_heat": 1.4}], "heat_capacity_weighted_anharmonic_linewidth_percent_of_frequency": 4.2, "cubic_forces_at_classical_thermal_displacements_percent_of_harmonic": 15, "four_phonon_percent_of_heat_carrying_phonons_scattering": 12, "tunnelling_percent_of_conductivity": 7}, "ground_state": {"method": "r²SCAN", "program": "dft", "energy_above_hull_meV_per_atom": 59, "magnetic_order": "none"}, "notes_on_the_results": {"notes": ["The conductivity would be 14% higher without four-phonon scattering, and 1% higher in the relaxation-time approximation.", "Our own correction for the longest sound waves, which phono3py's mesh samples poorly, gives 9% of the conductivity.", "Tunnelling isn't calculated again for the mean values without four-phonon scattering, with one isotope of each element and in grains, but is held at 0.47 W/(m K).", "By the fitted force constants, the lowest optical mode at Γ is 167 cm⁻¹, moving the atoms mostly perpendicular to c, with 67% of its kinetic energy on Sc and 33% on Y; and the lowest mode of the waves that double the cell, at q = (0, 0, 3/2), is 112 cm⁻¹, moving the atoms mostly perpendicular to c, with 96% of its kinetic energy on Y.", "At 600 K its phonons are strongly damped. Heat then also shifts their frequencies, which is left out, and can change the value by a third or more.", "A separate calculation of its harmonic spectrum, by frozen waves, found no imaginary mode at its own wavevectors.", "The remaining notes are on the crystal's structure and ground state.", "In r²SCAN, a gap as narrow as this crystal's is often half the real one, or less."]}, "run_times": {"this_property": ["Drawing of randomly displaced supercells: 1 s on 4 vCPUs (AMD EPYC).", "r²SCAN single point, 106 runs: from 7 s (16 atoms, 100 k-points) to 40 s (32 atoms, 120 k-points) on 16 vCPUs (AMD EPYC), summing to 28 min.", "r²SCAN single point, 6 runs (16 atoms): from 14 s (4×4×4 k-mesh) to 20 s (80 k-points) on 4 vCPUs (AMD EPYC), summing to 1.8 min.", "r²SCAN DFPT permittivity and Born charges with their ground state (4 atoms, 500 k-points, 1,372-point k-mesh for the density and further k-points of its own for the field's response): 48 s on 4 vCPUs (AMD EPYC).", "phono3py and FourPhonon, phonon Boltzmann transport with three-phonon scattering and randomly sampled four-phonon processes, after a fit of force constants to given forces (4 atoms, 3,249 three-phonon q-points): 2.0 min on 16 vCPUs (AMD EPYC).", "Together these used 8.2 vCPU-hours."]}}